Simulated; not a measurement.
{"formula": "EuGe3", "space_group": "P6_3/mmc", "property": "electric field gradients and quadrupole couplings", "method": {"name": "r²SCAN", "program": "dft", "known_error": "In our tests on 74 crystals, none a known magnet or with a U, 83 quadrupole couplings lay typically 10% from the measured ones, but small ones can be far off, and in four salts with nearly degenerate d orbitals Fe's Mössbauer splittings were mostly 1.6 to 3 times too large."}, "notes": ["The gradients are for atoms at rest. Vzz is the tensor's principal value of largest size. A coupling is the size of eQVzz/h, for the isotope's tabulated quadrupole moment Q (Stone, IAEA, INDC(NDS)-0833, 2021).", "Spin–orbit coupling is left out, which can move the gradients at and beside Eu. In our tests it moved some heavy elements' by next to nothing, and Bi's in Bi₂Se₃ by over half.", "We haven't compared a gradient at Eu with measurement, so the known error doesn't cover it.", "The gradients are those of the magnetic state, whose order, uneven filling of the orbitals or slight distortion can give a site a gradient or an asymmetry that the structure's symmetry forbids. Where it makes a site's atoms differ, the largest is given. An NQR line leaves out the hyperfine field of that order, which would split it.", "The remaining notes are on the crystal's structure and ground state.", "r²SCAN puts Eu's filled 4f levels too high, which narrows the gap of a compound of divalent Eu or closes it, and its volume can be 5% too small.", "r²SCAN can choose the wrong magnetic order in a metal."], "caution": "Some of these results are doubtful; see the notes after them.", "values": {"sites": {"Eu": {"Vzz_1e21_V_per_m2": 4.38, "asymmetry": 0.07, "Vzz_axis": "along c", "isotope": "151Eu", "quadrupole_coupling_size_MHz": 95.6, "highest_NQR_line_MHz": 28.6}, "Ge": {"Vzz_1e21_V_per_m2": 6.56, "asymmetry": 0.14, "isotope": "73Ge", "quadrupole_coupling_size_MHz": 31.1, "highest_NQR_line_MHz": 5.17}}}, "structure": {"cell": {"a": 6.347, "c": 4.985}, "sites": [["Eu", "2c", "1/3", "2/3", 0.25], ["Ge", "6h", 0.8616, 0.7232, 0.25]], "relaxed_in": "r²SCAN", "starting_structure": "a calculated one from the Materials Project"}, "ground_state": {"method": "r²SCAN", "program": "dft", "energy_above_hull_meV_per_atom": 98, "magnetic_order": "antiferromagnetic"}, "notes_on_the_results": {"notes": ["At Ge, a coarser mesh of k-points may change the gradient by up to a quarter, or by 0.04 × 10²¹ V/m² where it is small.", "The remaining notes are on the crystal's structure and ground state.", "Learned potentials relaxed some other structures of this formula and put them higher, and DFT didn't calculate them, so one may still be lower."]}, "run_times": {"this_property": ["r²SCAN single point with electric field gradients, 2 runs (16 atoms, spin-polarised): 69 s (252 k-points) and 1.7 min (504 k-points) on 16 vCPUs (AMD EPYC)."]}}